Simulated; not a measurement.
{"subject": "Diffusion of one Mn adatom on bare NiSi(010), in the setting Pnma, whose b is the shortest axis", "series": ["Adatoms on bare NiSi(010), in the setting Pnma, whose b is the shortest axis, in which the adatom changes", "Mn adatoms on bare faces of compounds and semiconductors, in which the substrate changes"], "substrate": "The cell has Ni₄₀Si₄₀ and one adatom, in 10.18 × 11.09 Å at 90°, and is 22.1 Å high. The slab was cut from the bulk crystal, with 5 atomic layers. The lowest 2 are held at the bulk's places. Its lattice constants are r²SCAN+rVV10's. This five-layer slab takes a (1×2) distortion of up to 0.5 Å, which is calculated and not a measured one, and an adsorbate can change it. So a structure in which the slab's atoms have moved far can count some of that gain as binding. The clean slab was relaxed in each semilocal method, also from one random shake, which found nothing lower by over 0.02 eV.", "method": {"r²SCAN+rVV10": "Plane-wave PAW in the DFT code, with a cutoff of 510 eV (the middle of a smooth one), 3 × 3 k-points centred on Γ, Gaussian smearing of 0.15 eV extrapolated to zero, and a dipole correction. Spin is collinear, with a free moment. Each site and saddle is converged to 0.03 eV/Å on DFT's own forces, and each saddle's DFT curvature along its path is negative or nearly zero, unless a doubt says otherwise. Forces had an SCF tolerance of 1e-6 eV an atom, which is looser than the default. Each energy had the default, and the program's search for lower electronic states.", "rev-vdW-DF2": "Converged in the same way in the same cell, with a cutoff of 420 eV. Its points began at r²SCAN+rVV10's, and it had no search of its own for other sites or paths.", "RPBE": "Converged in the same way in the same cell, with a cutoff of 420 eV. Its points began at r²SCAN+rVV10's, and it had no search of its own for other sites or paths.", "search": "The learned potential PET-OMat-S v1.0.0, corrected to this case's 118 r²SCAN+rVV10 points, proposed the structures. From 25 unlike places it found 2 sites and traced 5 paths between sites. Exchange with the surface's atoms isn't covered. Every energy here is DFT's, but which sites a saddle joins, and the stability of each point in other directions, rest on that corrected potential.", "left_out": "The energies have no zero-point or thermal part, and no spin–orbit coupling. The cell is neutral, and the surface has no defects but those named."}, "known_errors": ["Against 87 measured barriers on flat faces, mostly of metals, r²SCAN+rVV10's median error is 26% (0.08 eV), more often too high than too low, which misses our mark of 20%. Between cases that share an adatom or a substrate and differ by over 0.1 eV, it has the right order in 169 of 186 pairs, with a mean error of 47% of the mean difference. The measurements have errors too, and those of different laboratories sometimes differ severalfold. Only 9 of them aren't on metals (Ge(001), Si(001), TiO2(110), graphene), and there the median error is 31% (0.09 eV), or 26% in PBEsol.", "Against 26 measured adsorption energies of metal atoms, nearly all on metals, r²SCAN+rVV10's median error is 26% (0.53 eV; always guessing the measured median gives 15%), and it binds too strongly in 21. That misses our mark of 10%.", "A harder search from other starts, begun on another potential, was made for 19 random cases of this sort (4 slower ones, on the less symmetric faces above all, had not ended, and may do worse). It changed 1 of 18 barriers by over 0.03 eV (+0.12 eV), and 3 more had a value in only one of the searches. Rearranged structures are only met by chance, and it met one over 0.1 eV below the usual search's lowest in 4 of those cases. In one its lowest site was 0.1 eV (3%) lower.", "Thicker or wider slabs of this sort weren't tried with an adatom."], "meanings": "An adsorption energy is from the clean slab and the free atom, and is negative where the atom binds. A barrier for hopping is the highest saddle on the lowest route that was found from the adatom's lowest site to a copy of it, less that site's energy. A structure counts as rearranged, and not as a site, if an atom of the slab has left its place, or if the adatom lies over 2 Å below where it would touch the slab from above (by covalent radii).", "doubts": ["Some of these results are doubtful; see the notes after them."], "energies_eV": {"barrier for hopping, in the easiest direction": {"r²SCAN+rVV10": 0.816, "rev-vdW-DF2": 0.912, "RPBE": 0.793}, "barrier for hopping, in any other direction": {"r²SCAN+rVV10": 1.397, "rev-vdW-DF2": 1.406, "RPBE": 1.33}, "adsorption energy": {"r²SCAN+rVV10": -3.929, "rev-vdW-DF2": -3.859, "RPBE": -3.407}}, "agreement_between_methods": ["The barrier for hopping spans 0.119 eV among these 3 methods, or 14% of their mean size.", "The adsorption energy spans 0.522 eV among these 3 methods, or 14% of their mean size.", "They agree on the sign of each energy that more than one of them gives."], "rates_per_second": {"about": "At 25, 100, 250 and 400 °C, for crossing one copy of that saddle from the site that its barrier counts from, by transition-state theory with no tunnelling or recrossing. Every method takes r²SCAN+rVV10's prefactors, which treat the adatom alone, on a held slab, as a quantum harmonic oscillator. The prefactors haven't been checked against measurements, and an error of 0.1 eV in a barrier changes a rate 49-fold at 25 °C and 5.6-fold at 400 °C.", "hopping, in the easiest direction": {"prefactor": "4.1e12, 4.1e12, 4.1e12, 4.1e12 (from vibrations of 4.1, 4.8 and 5.8 THz at the site, and 4.4 and 6.4 THz across the saddle)", "r²SCAN+rVV10": "6.6e-2, 3.9e1, 5.6e4, 3.2e6", "rev-vdW-DF2": "1.6e-3, 2.0e0, 6.7e3, 6.1e5", "RPBE": "1.6e-1, 8.0e1, 9.4e4, 4.7e6", "fastest_over_slowest": "1.0e2, 40, 14, 7.8"}, "hopping, in any other direction": {"prefactor": "5.7e12, 5.7e12, 5.6e12, 5.6e12 (from vibrations of 4.1, 4.8 and 5.8 THz at the site, and 3.6 and 5.7 THz across the saddle)", "r²SCAN+rVV10": "1.4e-11, 7.7e-7, 2.0e-1, 1.9e2", "rev-vdW-DF2": "9.8e-12, 5.8e-7, 1.6e-1, 1.7e2", "RPBE": "1.9e-10, 6.2e-6, 8.6e-1, 6.2e2", "fastest_over_slowest": "19, 11, 5.4, 3.7"}}, "routes_in_r²SCAN+rVV10": {"barrier for hopping, in the easiest direction": "On the corrected potential the route has 2 moves, of 3.1 and 3.1 Å, and advances by (-5.1, 0.0) Å.", "barrier for hopping, in any other direction": "On the corrected potential the route has 4 moves, of 3.1, 4.6, 3.1 and 4.6 Å, and advances by (0.0, -11.1) Å."}, "sites_and_saddles_in_r²SCAN+rVV10": {"lowest site": {"nearest_neighbours_A": "1 Si at 2.42, 1 Si at 2.44, 1 Ni at 2.46, 1 Si at 2.66, 1 Ni at 2.74, 1 Ni at 2.89", "height_over_the_clean_slab's_outermost_atom_A": 0.89, "most_displaced_atom_of_the_slab": "Si, by 0.17 Å", "adatom's_Bader_charge_e": 0.66, "adatom's_Hirshfeld_moment_muB": 4.1, "cell's_moment_muB": 4.04, "change_in_the_work_function_eV": -0.11, "atoms_around_the_adatom_A": "Mn 0.00 0.00 0.00; Si 0.32 -2.28 -0.75; Si -2.28 0.39 -0.76; Ni 1.16 1.97 -0.91; Si -0.38 1.08 -2.40; Ni 1.25 -0.57 -2.37; Ni -1.26 -1.17 -2.32; Si 2.78 0.46 -0.79; Ni -1.33 2.62 -0.94; Ni -1.41 -3.70 -0.91"}, "saddle of the hop in the easiest direction": {"energy_over_the_lowest_site_eV": 0.816, "nearest_neighbours_A": "1 Si at 2.37, 1 Si at 2.39, 1 Ni at 2.91", "height_over_the_clean_slab's_outermost_atom_A": 1.47, "most_displaced_atom_of_the_slab": "Si, by 0.20 Å", "adatom's_Bader_charge_e": 0.58, "adatom's_Hirshfeld_moment_muB": 4.6, "cell's_moment_muB": 4.5, "change_in_the_work_function_eV": -0.35, "adatom's_rough_share_of_the_motion_along_the_path": 0.96, "atoms_around_the_adatom_A": "Mn 0.00 0.00 0.00; Si 1.38 -1.37 -1.35; Si -1.36 1.45 -1.33; Ni -0.31 -0.23 -2.88; Ni -0.42 -2.71 -1.47; Si 0.52 1.98 -2.91; Ni 2.20 0.36 -2.85; Ni 2.07 2.85 -1.54; Si -1.91 -1.85 -2.92; Ni -0.44 3.67 -1.58; Ni -2.87 0.37 -2.88"}, "saddle of the hop in another direction": {"energy_over_the_lowest_site_eV": 1.397, "nearest_neighbours_A": "1 Ni at 2.34, 1 Si at 2.42", "height_over_the_clean_slab's_outermost_atom_A": 1.96, "most_displaced_atom_of_the_slab": "Ni, by 0.87 Å", "adatom's_Bader_charge_e": 0.55, "adatom's_Hirshfeld_moment_muB": 4.73, "cell's_moment_muB": 4.84, "change_in_the_work_function_eV": -0.63, "adatom's_rough_share_of_the_motion_along_the_path": 0.98, "atoms_around_the_adatom_A": "Mn 0.00 0.00 0.00; Ni 0.37 -1.06 -2.05; Si -0.58 1.39 -1.90; Ni -2.17 -0.21 -1.94; Ni 2.81 -0.21 -1.98; Si 1.30 0.67 -3.40; Si 2.18 -2.46 -2.00; Si -1.23 -1.18 -3.67; Si -0.40 -3.50 -2.00"}}, "clean_surface": {"work_function_eV": {"r²SCAN+rVV10": 4.83, "rev-vdW-DF2": 4.97, "RPBE": 4.65}, "top_layer's_d_band_centre_from_the_Fermi_level_eV": {"r²SCAN+rVV10": {"Ni": -1.93}}}, "free_atom": {"moment_muB": {"r²SCAN+rVV10": 5.0, "rev-vdW-DF2": 5.0, "RPBE": 5.0}}, "notes_on_the_results": {"doubts": ["At the saddle of the hop in another direction an atom far from the adatom has moved by 0.8 Å, so its energy probably depends on the cell's size."]}, "run_times": ["r²SCAN+rVV10 relaxation of a clean slab (80 atoms): 416 s on 16 vCPUs (AMD EPYC).", "search for sites and paths on the learned potential PET-OMat-S v1.0.0 (81 atoms): 997 s on 8 vCPUs (AMD EPYC).", "r²SCAN+rVV10 single points that steer the search in the DFT code, 22 runs (81 atoms): 72 to 437 s each on 16 vCPUs (AMD EPYC, AMD EPYC 9755, Intel Xeon, Intel Xeon 6975P-C).", "search for sites and paths on the learned potential PET-OMat-S v1.0.0, corrected to the DFT points so far (81 atoms): 924 s on 16 vCPUs (AMD EPYC).", "search for sites and paths on the learned potential PET-OMat-S v1.0.0, corrected to the DFT points so far, 8 runs (81 atoms): 214 to 3,274 s each on 8 vCPUs (AMD EPYC, Intel Xeon).", "r²SCAN+rVV10 points that settle a minimum, and its search for lower states, in the DFT code, 3 runs (81 atoms): 542 to 2,305 s each on 16 vCPUs (AMD EPYC, Intel Xeon).", "r²SCAN+rVV10 points that settle a saddle, and its search for lower states, in the DFT code, 10 runs (81 atoms): 344 to 5,613 s each on 16 vCPUs (AMD EPYC, Intel Xeon).", "r²SCAN+rVV10 single point of a clean slab, with the search for lower states, in the DFT code (80 atoms): 361 s on 16 vCPUs (AMD EPYC).", "r²SCAN+rVV10 states of a free atom in the DFT code (1 atoms): 39 s on 8 vCPUs (AMD EPYC).", "r²SCAN+rVV10 single points for the adatom's vibrations in the DFT code, 3 runs (81 atoms): 436 to 949 s each on 16 vCPUs (AMD EPYC, Intel Xeon).", "rev-vdW-DF2 relaxation of a clean slab, 2 runs (80 atoms): 69 to 359 s each on 16 vCPUs (AMD EPYC).", "rev-vdW-DF2 single point of a clean slab, with the search for lower states, in the DFT code (80 atoms): 268 s on 16 vCPUs (AMD EPYC).", "rev-vdW-DF2 states of a free atom in the DFT code (1 atoms): 22 s on 8 vCPUs (AMD EPYC).", "rev-vdW-DF2 points that settle a minimum, and its search for lower states, in the DFT code, 2 runs (81 atoms): 333 to 484 s each on 16 vCPUs (AMD EPYC).", "rev-vdW-DF2 points that settle a saddle, and its search for lower states, in the DFT code, 2 runs (81 atoms): 372 to 424 s each on 16 vCPUs (AMD EPYC, Intel Xeon).", "RPBE relaxation of a clean slab, 2 runs (80 atoms): 72 to 284 s each on 16 vCPUs (AMD EPYC).", "RPBE single point of a clean slab, with the search for lower states, in the DFT code (80 atoms): 242 s on 16 vCPUs (AMD EPYC).", "RPBE states of a free atom in the DFT code (1 atoms): 13 s on 8 vCPUs (AMD EPYC).", "RPBE points that settle a minimum, and its search for lower states, in the DFT code, 2 runs (81 atoms): 333 to 349 s each on 16 vCPUs (AMD EPYC, Intel Xeon).", "RPBE points that settle a saddle, and its search for lower states, in the DFT code, 2 runs (81 atoms): 255 to 364 s each on 16 vCPUs (AMD EPYC)."]}